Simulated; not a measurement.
{"formula": "CrPaSiO6", "space_group": "P-31c", "property": "relaxed structure and formation energy", "method": {"name": "r²SCAN+U (U = 1 eV on Cr)", "program": "dft", "known_error": "On oxides and halides with a U in our tests, it missed measured formation enthalpies by 0.03 eV per atom and volumes by 1% on average."}, "notes": ["A learned potential took the relaxation's first steps, and DFT finished it. No distortion of lower symmetry was looked for, except any that an order of spins or orbitals brings, so the crystal may be unstable against one.", "The values with spin–orbit coupling rest on a further run, with no atom moved and the spins started along c. All the others leave it out. With Pa to Cm we haven't tested the coupling's effect on the formation energy against measurement, and it can differ much between functionals and between programs.", "The hull is built from a list of measured and predicted phases of these elements, in the same method. Most of those were relaxed by a learned potential and then loosely by DFT, which in a few left the potential's cell as it was.", "The energies of the metals with a U, and of O₂, F₂ and Cl₂, each have a shift that is fitted to measured formation enthalpies.", "Our list of phases has no other structure of this formula, so none was compared.", "Few compounds of Pa have been made, so a missing competing phase is likelier than usual.", "Protactinium has no stable isotope, so this crystal is radioactive.", "In our tests on oxides, the gap in r²SCAN with a U missed measured ones by 0.5 eV on average, and was about as often too wide as too narrow.", "r²SCAN+U can choose the wrong magnetic order, or give one to a crystal that really has none."], "structure": {"cell": {"a": 5.149, "c": 8.323}, "sites": [["Cr", "2b", 0, 0, 0], ["Pa", "2c", "1/3", "2/3", 0.25], ["Si", "2d", "2/3", "1/3", 0.25], ["O", "12i", 0.0553, 0.365, 0.6285]], "relaxed_in": "r²SCAN+U (U = 1 eV on Cr)", "before_relaxation": {"source": "a calculated one from the Alexandria database", "space_group": "P-31c", "cell": {"a": 5.195, "c": 8.502}, "sites": [["Cr", "2b", 0, 0, 0], ["Pa", "2c", "1/3", "2/3", 0.25], ["Si", "2d", "2/3", "1/3", 0.25], ["O", "12i", 0.053, 0.3657, 0.6298]]}}, "values": {"formation_energy_eV_per_atom": -2.921, "energy_above_hull_meV_per_atom": 321, "band_gap_eV": 2.52, "gap_is_direct": false, "least_direct_gap_eV": 2.66, "density_g_per_cm3": 7.08, "volume_Å3_per_atom": 10.62, "magnetic_order": "antiferromagnetic", "kind_of_order_is_decided_in_this_method": true, "net_moment_μB_per_formula_unit": 0.0, "formation_energy_with_spin_orbit_eV_per_atom": -2.934, "band_gap_with_spin_orbit_eV": 2.49, "dimensions_of_bonding": 3, "is_polar": false, "nearest_neighbours_Å": {"Si–O": 1.81, "Cr–O": 2.05, "Pa–O": 2.17}, "neighbours": {"Cr": "6 O at 2.05 Å [CrO₆ octahedron, angles 85 to 95°]", "Pa": "6 O at 2.17 Å [PaO₆ octahedron, angles 74 to 100°]", "Si": "6 O at 1.81 Å [SiO₆ octahedron, angles 84 to 93°]", "O": "1 Si at 1.81 Å, 1 Cr at 2.05 Å and 1 Pa at 2.17 Å"}, "shortest_distances_of_other_pairs_Å": {"Pa–Si": 2.97, "Cr–Pa": 3.63, "Cr–Si": 3.63}, "lowest_mixture_of_other_formulas": [{"formula": "CrPaO4", "space_group": "Pbcn", "share_of_atoms": 0.667, "formation_energy_eV_per_atom": -3.303, "structure_is_by_analogy": true}, {"formula": "SiO2", "space_group": "P3_221", "share_of_atoms": 0.333, "formation_energy_eV_per_atom": -3.12, "structure_is_from": "the Materials Project"}], "energy_above_that_mixture_meV_per_atom": 321}, "notes_on_the_results": {"notes": ["Through its 6 O, Cr shares corners with 6 Pa and 6 Si. Through its 6 O, Pa shares edges with 3 Si, and corners with 6 Cr. Through its 6 O, Si shares edges with 3 Pa, and corners with 6 Cr.", "The formation energy is relative to Cr's fitted energy, tetragonal Pa, diamond Si and O₂'s fitted energy.", "Occupations of the d shells' natural orbitals, out of 1 for each spin, with U = 1 eV on Cr: Cr, majority 0.98 × 3, 0.29 × 2 and minority 0.22 × 2, 0.08, 0.07 × 2.", "The band gap is indirect, from a point near k = (0.65, −0.31, 0.34) to M. The least direct gap lies at a point near k = (0.6, −0.19, 0.16). Here k is in the reciprocal axes of the conventional cell."]}, "run_times": {"relaxation_and_ground_state": ["The learned potential PET-OMat, first guess at the structure, which DFT may not use (18 atoms): 8 s on 4 vCPUs (Intel Xeon).", "r²SCAN+U single point, 6 runs (18 atoms): from 8 s (48 k-points, light settings) to 28 s (48 k-points, spin-polarised) on 4 vCPUs (Intel Xeon), summing to 1.7 min.", "r²SCAN+U single point, 7 runs (spin-polarised): from 10 s (36 atoms, 24 k-points, light settings) to 48 s (72 atoms, 24 k-points, light settings) on 16 vCPUs, summing to 2.2 min.", "r²SCAN+U relaxation (18 atoms, 48 k-points, spin-polarised, 6 steps): 19 s on 16 vCPUs (Intel Xeon).", "r²SCAN+U single point with band energies, 3 runs (18 atoms, 245 k-points, spin-polarised): from 10 s (bands at 42 k-points) to 31 s (bands at 74 k-points) on 16 vCPUs, summing to 69 s.", "r²SCAN+U single point with band energies (18 atoms, 48 k-points, bands at 17 k-points, spin-polarised): 42 s on 4 vCPUs (Intel Xeon).", "r²SCAN+U+SOC single point with band energies (18 atoms, 48 k-points, bands at 17 k-points): 34 s on 16 vCPUs (AMD EPYC).", "Together these used 78 vCPU-minutes."]}}